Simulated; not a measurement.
{"formula": "Ca2Ni3Zn", "space_group": "P6_3/mmc", "property": "electric field gradients and quadrupole couplings", "method": {"name": "r²SCAN", "program": "our DFT code", "known_error": "In our tests on 74 crystals, 83 quadrupole couplings of various elements lay typically 10% from the measured ones, and within 25% four times in five, though small ones can be far off."}, "notes": ["The gradients are for atoms at rest. Vzz is the tensor's principal value of largest size. A coupling is the size of eQVzz/h, for the isotope's tabulated quadrupole moment Q (Stone, IAEA, INDC(NDS)-0833, 2021).", "The gradient at Ni is less sure than the known error says. In our repeats of gradients over 0.3 × 10²¹ V/m² that passed our other checks, our DFT code's and VASP's sizes differed by over a quarter at 17 of 48 sites of Ni and 12 of 44 of Ir, against 4% of all others."], "caution": "Some of these results are doubtful; see the notes after them.", "structure": {"cell": {"a": 5.195, "c": 8.207}, "sites": [["Ca", "4f", "1/3", "2/3", 0.0646], ["Ni", "6h", 0.8341, 0.6682, 0.25], ["Zn", "2a", 0, 0, 0]], "relaxed_in": "r²SCAN", "starting_structure": "a calculated one from the Alexandria database"}, "values": {"sites": {"Ca": {"Vzz_1e21_V_per_m2": -0.23, "asymmetry": 0.0, "isotope": "43Ca", "quadrupole_coupling_size_MHz": 0.222, "highest_NQR_line_MHz": 0.048}, "Ni": {"Vzz_1e21_V_per_m2": -3.23, "asymmetry": 0.1, "isotope": "61Ni", "quadrupole_coupling_size_MHz": 12.6, "highest_NQR_line_MHz": 6.33}, "Zn": {"Vzz_1e21_V_per_m2": -6.07, "asymmetry": 0.0, "Vzz_axis": "along c", "isotope": "67Zn", "quadrupole_coupling_size_MHz": 17.9, "highest_NQR_line_MHz": 5.37}}}, "ground_state": {"method": "r²SCAN", "program": "our DFT code", "energy_above_hull_meV_per_atom": 29, "magnetic_order": "none"}, "notes_on_the_results": {"notes": ["At Ca and Ni, a coarser mesh of k-points may change the gradient by up to a quarter, or by 0.04 × 10²¹ V/m² where it is small."]}, "run_times": {"this_property": ["Our DFT code, r²SCAN single point with electric field gradients (12 atoms, 1,152 k-points): 13 s on 16 vCPUs (AMD EPYC).", "Our DFT code, r²SCAN single point with electric field gradients (12 atoms, 600 k-points): 22 s on 4 vCPUs (AMD EPYC).", "Together these used 4.9 vCPU-minutes."]}}